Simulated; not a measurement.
{"subject": "Diffusion of one Ga adatom on Zr(0001)", "series": ["Adatoms on Zr(0001), in which the adatom changes", "Ga adatoms on metals' close-packed faces, in which the substrate's metal changes"], "substrate": "The cell has Zr₆₄ and one adatom, in 12.74 × 12.74 Å at 60°, and is 22.8 Å high. It was cut from the hcp crystal (a = 3.185 Å in PBEsol, and r²SCAN+rVV10's c/a of 1.589), with close-packed rows along x, and its lowest 32 atoms are held. The clean slab was relaxed in each semilocal method, also from one random shake, which found nothing lower by over 0.02 eV. No other reconstruction was tried, whatever the real face does.", "method": {"PBEsol": "Plane-wave PAW in the DFT code, with a cutoff of 420 eV (the middle of a smooth one), 3 × 3 k-points centred on Γ, Gaussian smearing of 0.15 eV extrapolated to zero, and a dipole correction. Sites and saddles were run without spin, unless a test of each found a lower magnetic state. Each site and saddle is converged to 0.03 eV/Å on DFT's own forces, and each saddle's DFT curvature along its path is negative or nearly zero, unless a doubt says otherwise. Forces had an SCF tolerance of 1e-6 eV an atom, which is looser than the default. Each energy had the default, and the program's search for lower electronic states. In a magnetic slab that search keeps the order of the slab's moments.", "r²SCAN+rVV10": "Converged in the same way at its own lattice constant (+1.5%), with a cutoff of 450 eV. Its points began at PBEsol's, and it had no search of its own for other sites or paths.", "RPBE": "Converged in the same way at its own lattice constant (+2.4%), with a cutoff of 420 eV. Its points began at PBEsol's, and it had no search of its own for other sites or paths.", "search": "The learned potential PET-MAD-S v1.6.0 and then PET-OMAD-S v1.0.0, corrected to this case's 26 PBEsol points, proposed the structures. From 6 unlike places it found 2 sites and traced 3 paths between sites, and 6 exchanges with one surface atom, of which DFT followed the lowest if it came within about 0.6 eV of the hops. Every energy here is DFT's, but which sites a saddle joins, and the stability of each point in other directions, rest on that corrected potential. An exchange that DFT didn't follow can still end far below the adatom's lowest site.", "left_out": "The energies have no zero-point or thermal part, and no spin–orbit coupling. The cell is neutral, and the surface has no defects but those named."}, "known_errors": ["Against 87 measured barriers on flat faces, mostly of metals, r²SCAN+rVV10's median error is 26% (0.08 eV), more often too high than too low, which misses our mark of 20%. Between cases that share an adatom or a substrate and differ by over 0.1 eV, it has the right order in 169 of 186 pairs, with a mean error of 47% of the mean difference. The measurements have errors too, and those of different laboratories sometimes differ severalfold. On the 67 that all three have, the median errors are 25% in r²SCAN+rVV10, 26% in PBEsol and 19% in RPBE.", "Against 26 measured adsorption energies of metal atoms, nearly all on metals, r²SCAN+rVV10's median error is 26% (0.53 eV; always guessing the measured median gives 15%), and it binds too strongly in 21. That misses our mark of 10%.", "A harder search from other starts, begun on another potential, was made for 24 random cases of this sort. It changed none of 31 barriers by over 0.03 eV, and 2 more had a value in only one of the searches. Rearranged structures are only met by chance, and it met one over 0.1 eV below the usual search's lowest in 1 of those cases. In one its lowest site was 1.6 eV (20%) higher.", "In 15 random cases on flat metals, two more layers with a finer k-mesh and more vacuum changed barriers by a mean of 0.01 eV (2% of their mean size) and at most 0.03 eV, and adsorption energies by a mean of 0.04 eV (1% or less of their mean size) and at most 0.14 eV. In 1 case the larger cell gave no barrier. In one more the two cells' lowest sites were unlike structures, 2.8 eV apart.", "In 11 random cases on flat metals, a wider cell changed barriers by a mean of 0.01 eV (3% of their mean size) and at most 0.07 eV, and adsorption energies by a mean of 0.04 eV (1% of their mean size) and at most 0.11 eV. In one more the two cells' lowest sites were unlike structures, 1.1 eV apart."], "meanings": "An adsorption energy is from the clean slab and the free atom, and is negative where the atom binds. A barrier for hopping is the highest saddle on the lowest route that was found from the adatom's lowest site to a copy of it, less that site's energy. A structure counts as rearranged, and not as a site, if an atom of the slab has left its place, or if the adatom lies over 2 Å below where it would touch the slab from above (by covalent radii).", "doubts": ["Some of these results are doubtful; see the notes after them."], "energies_eV": {"barrier for hopping, in the easiest direction": {"PBEsol": 0.122, "r²SCAN+rVV10": 0.191, "RPBE": 0.145}, "adsorption energy": {"PBEsol": -3.526, "r²SCAN+rVV10": -3.502, "RPBE": -2.774}}, "agreement_between_methods": ["The barrier for hopping spans 0.069 eV among these 3 methods, or 45% of their mean size.", "The adsorption energy spans 0.752 eV among these 3 methods, or 23% of their mean size.", "They agree on the sign of each energy that more than one of them gives."], "rates_per_second": {"about": "At 25, 100, 250 and 400 °C, for crossing one copy of that saddle from the site that its barrier counts from, by transition-state theory with no tunnelling or recrossing. Every method takes PBEsol's prefactors, which treat the adatom alone, on a held slab, as a quantum harmonic oscillator. The prefactors haven't been checked against measurements, and an error of 0.1 eV in a barrier changes a rate 49-fold at 25 °C and 5.6-fold at 400 °C.", "hopping, in the easiest direction": {"prefactor": "2.7e12, 2.7e12, 2.7e12, 2.7e12 (from vibrations of 2.6, 2.6 and 4.4 THz at the site, and 2.5 and 4.4 THz across the saddle)", "note": "The barrier is under 3 kT from 250 °C in PBEsol, and from 400 °C in RPBE. The motion is then no longer by separate hops, and the rate is only a scale.", "PBEsol": "2.3e10, 6.1e10, 1.8e11, 3.3e11", "r²SCAN+rVV10": "1.6e9, 7.1e9, 3.9e10, 1.0e11", "RPBE": "9.6e9, 3.0e10, 1.1e11, 2.2e11", "fastest_over_slowest": "15, 8.5, 4.6, 3.3"}}, "routes_in_PBEsol": {"barrier for hopping, in the easiest direction": "Routes of this height span the whole plane. On the corrected potential one of them has 3 moves, of 1.5, 0.5 and 1.5 Å, and advances by (-1.6, 2.8) Å."}, "sites_and_saddles_in_PBEsol": {"lowest site": {"place": "an hcp hollow (above an atom of the second layer)", "nearest_neighbours_A": "3 Zr at 2.75", "height_over_the_clean_slab's_outermost_atom_A": 2.0, "most_displaced_atom_of_the_slab": "Zr, by 0.11 Å", "adatom's_Hirshfeld_moment_muB": 0.0, "change_in_the_work_function_eV": 0.03, "atoms_around_the_adatom_A": "Ga 0.00 0.00 0.00; Zr 1.59 -0.92 -2.05; Zr -1.59 -0.92 -2.05; Zr 0.00 1.84 -2.05; Zr 3.18 1.84 -1.90; Zr -3.19 1.84 -1.90; Zr 0.00 -3.68 -1.91"}, "saddle of the hop": {"energy_over_the_lowest_site_eV": 0.122, "place": "0.4 Å from a bridge", "nearest_neighbours_A": "1 Zr at 2.68, 1 Zr at 2.74, 1 Zr at 2.95", "height_over_the_clean_slab's_outermost_atom_A": 1.96, "most_displaced_atom_of_the_slab": "Zr, by 0.24 Å", "adatom's_Hirshfeld_moment_muB": 0.0, "change_in_the_work_function_eV": 0.01, "adatom's_rough_share_of_the_motion_along_the_path": 0.8, "atoms_around_the_adatom_A": "Ga 0.00 0.00 0.00; Zr 1.09 1.11 -2.19; Zr -0.55 -1.74 -2.05; Zr -2.07 1.04 -1.83; Zr 2.49 -1.60 -1.79; Zr -0.57 3.77 -1.86"}, "other site 1": {"energy_over_the_lowest_site_eV": 0.116, "place": "an fcc hollow (above no atom of the second layer)", "nearest_neighbours_A": "1 Zr at 2.73, 1 Zr at 2.76, 1 Zr at 2.79", "height_over_the_clean_slab's_outermost_atom_A": 1.92, "most_displaced_atom_of_the_slab": "Zr, by 0.19 Å", "adatom's_Hirshfeld_moment_muB": 0.0, "change_in_the_work_function_eV": 0.01, "atoms_around_the_adatom_A": "Ga 0.00 0.00 0.00; Zr 1.47 0.95 -2.09; Zr -0.18 -1.89 -2.00; Zr -1.78 0.92 -1.94; Zr 2.90 -1.78 -1.78; Zr -0.18 3.59 -1.79; Zr -3.32 -1.81 -1.81"}}, "clean_surface": {"work_function_eV": {"PBEsol": 4.28, "r²SCAN+rVV10": 4.06, "RPBE": 4.03}, "top_layer's_d_band_centre_from_the_Fermi_level_eV": {"PBEsol": {"Zr": 1.35}}, "largest_Hirshfeld_moment_of_an_atom_muB": {"PBEsol": 0.0, "r²SCAN+rVV10": 1.06, "RPBE": 0.62}}, "free_atom": {"moment_muB": {"PBEsol": 1.0, "r²SCAN+rVV10": 1.0, "RPBE": 1.0}}, "notes_on_the_results": {"doubts": ["At the saddle of the hop the curvature along the estimated path is +0.10 eV/Å² in RPBE, so it may be a shallow dip beside a slightly higher saddle.", "For the lowest site, saddle of the hop, other site 1 and clean slab, the program warned in RPBE that it couldn't confirm the electronic state as the lowest.", "The clean slab is magnetic in r²SCAN+rVV10 (up to 1.06 μB on an atom) and RPBE (up to 0.62 μB on an atom), but not in PBEsol. That magnetism may be an error of the functional, which its values then carry."]}, "run_times": ["r²SCAN+rVV10 relaxation of a bulk metal in the DFT code (2 atoms): 15 s on 8 vCPUs (AMD EPYC).", "r²SCAN+rVV10 relaxation of a clean slab (64 atoms): 4,417 s on 16 vCPUs (AMD EPYC).", "PBEsol relaxation of a bulk metal in the DFT code (2 atoms): 10 s on 8 vCPUs (AMD EPYC).", "PBEsol relaxation of a clean slab, 2 runs (64 atoms): 70 to 541 s each on 16 vCPUs (AMD EPYC).", "search for sites and paths on the learned potential PET-MAD-S v1.6.0 (65 atoms): 254 s on 8 vCPUs (Intel Xeon).", "PBEsol single points that steer the search in the DFT code, 3 runs (65 atoms): 15 to 17 s each on one H100.", "search for sites and paths on the learned potential PET-OMAD-S v1.0.0, corrected to the DFT points so far, 4 runs (65 atoms): 90 to 545 s each on 8 vCPUs (AMD EPYC, Intel Xeon).", "PBEsol points that settle a minimum, and its search for lower states, in the DFT code, 2 runs (65 atoms): 37 to 40 s each on one H100.", "PBEsol points that settle a saddle, and its search for lower states, in the DFT code, 2 runs (65 atoms): 49 to 56 s each on one H100.", "PBEsol single point of a clean slab, with the search for lower states, in the DFT code (64 atoms): 431 s on 16 vCPUs (AMD EPYC).", "PBEsol states of a free atom in the DFT code (1 atoms): 41 s on 8 vCPUs (AMD EPYC).", "PBEsol single points for the adatom's vibrations in the DFT code, 2 runs (65 atoms): 22 s each on one H100.", "r²SCAN+rVV10 single point of a clean slab, with the search for lower states, in the DFT code (64 atoms): 990 s on 16 vCPUs (AMD EPYC).", "r²SCAN+rVV10 states of a free atom in the DFT code (1 atoms): 423 s on 8 vCPUs (Intel Xeon).", "r²SCAN+rVV10 points that settle a minimum, and its search for lower states, in the DFT code, 2 runs (65 atoms): 77 to 89 s each on one H100.", "r²SCAN+rVV10 points that settle a saddle, and its search for lower states, in the DFT code, 2 runs (65 atoms): 83 to 100 s each on one H100.", "RPBE relaxation of a bulk metal in the DFT code (2 atoms): 9 s on 8 vCPUs (AMD EPYC).", "RPBE relaxation of a clean slab, 2 runs (64 atoms): 153 to 916 s each on 16 vCPUs (Intel Xeon).", "RPBE single point of a clean slab, with the search for lower states, in the DFT code (64 atoms): 1,692 s on 16 vCPUs (Intel Xeon).", "RPBE states of a free atom in the DFT code (1 atoms): 42 s on 8 vCPUs (AMD EPYC).", "RPBE points that settle a minimum, and its search for lower states, in the DFT code, 2 runs (65 atoms): 61 to 62 s each on one H100.", "RPBE points that settle a saddle, and its search for lower states, in the DFT code, 2 runs (65 atoms): 96 to 158 s each on one H100."]}